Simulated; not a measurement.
{"formula": "MnTiO3", "space_group": "R-3", "property": "the electronic and static permittivities, Born charges and optical vibrations at Γ", "method": {"name": "the dielectric response, starting from the crystal as relaxed in r²SCAN", "program": "our DFT code", "run_in": "r²SCAN, with HSE06's ε∞", "as_run": ["Our DFT code calculated the vibrations at Γ and the Born charges in r²SCAN, from the forces and the Berry phases with atoms moved, for the relaxed crystal, in its magnetic order. Perturbation theory here doesn't take that functional with spin, so the electronic permittivity is HSE06's, on the same structure. In our tests HSE06's electronic permittivity was 5% below the measured one in MnO, and 7 to 25% below PBEsol+U's in four oxides."], "by_quantity": ["birefringence: HSE06, on the structure from r²SCAN, of the electrons alone, at long wavelengths; in size", "electronic permittivity: HSE06, on the structure from r²SCAN", "refractive index: HSE06, on the structure from r²SCAN, of the electrons alone, at long wavelengths"], "in_general": "Perturbation theory gives the electronic permittivity and, except in most magnets, the Born charges. Where it can't take the ground state's functional, another stands in. Harmonic vibrations give the ions' part. Against measurements, r²SCAN's electronic permittivity was typically 5% off (HSE06's 2%), at worst 31% high or 66% low, and the top frequency 3%. Across 120 crystals, r²SCAN's static permittivity was typically 4% off below 20, and 21% above. Our DFT code gives the electrons' response and force constants. A repeat uses VASP. Our own scripts take slopes where runs give only forces or Berry phases, impose symmetry and sum rules, find the modes, and apply Gonze and Lee's formulas."}, "notes": ["Our DFT code calculated the vibrations at Γ and the Born charges in r²SCAN, from the forces and the Berry phases with atoms moved, for the relaxed crystal, in its magnetic order. Perturbation theory here doesn't take that functional with spin, so the electronic permittivity is HSE06's, on the same structure. In our tests HSE06's electronic permittivity was 5% below the measured one in MnO, and 7 to 25% below PBEsol+U's in four oxides."], "values": {"electronic_permittivity": "5.16 (in HSE06, on the structure from r²SCAN)", "static_permittivity": 22.1, "refractive_index": "2.272 (in HSE06, on the structure from r²SCAN)", "birefringence": "0.174 (in HSE06, on the structure from r²SCAN)", "lowest_optical_vibration_at_Γ_in_cm⁻¹": "163 (in r²SCAN)", "highest_vibration_at_Γ_without_the_longitudinal_shift_in_cm⁻¹": "667 (in r²SCAN)", "highest_vibration_at_Γ_with_the_longitudinal_shift_in_cm⁻¹": 770}, "structure": {"cell": {"a": 5.117, "c": 14.211}, "sites": [["Mn", "6c", 0, 0, 0.1421], ["Ti", "6c", 0, 0, 0.3532], ["O", "18f", 0.0151, 0.3747, 0.922]], "relaxed_in": "r²SCAN", "starting_structure": "a measured one from the Crystallography Open Database"}, "notes_on_the_results": {"notes": ["Electronic permittivity ε∞, with the ions held: 5.42 in the plane of a and b and 4.64 along c, with a mean of 5.16. Well below the gap and above the vibrations, the mean gives a refractive index of 2.272, and the birefringence is 0.174, with the lower index for a field along c.", "Born charges in e, as means over directions: Mn +2.62, Ti +5.08 (principal values +3.64, +5.79 and +5.79), O −2.57 (principal values −3.81, −2.50 and −1.39).", "Static permittivity, with the ions free and the cell held: 24.8 in the plane of a and b and 16.7 along c, with a mean of 22.1. Of the 16.9 that the ions add to the mean, 7.11 comes from the vibration at 283 cm⁻¹ (kinetic energy 73% O and 23% Ti), 2.91 from that at 222 cm⁻¹ (54% Mn and 43% O) and 2.24 from that at 405 cm⁻¹ (92% O). The lowest vibration that adds 0.1 or more is at 210 cm⁻¹ (58% Mn, 25% Ti and 17% O), and adds 1.61. The polar vibrations' mean frequency, weighted by what each adds and taken over inverse squares, is 284 cm⁻¹.", "Optical vibrations at Γ, without the longitudinal shift, run from 163 to 667 cm⁻¹, and number 27. The lowest one's kinetic energy is 89% Mn, and the highest one's 95% O. With the field that a long polar wave brings, the highest frequency in any direction is 770 cm⁻¹, and that vibration's kinetic energy is 68% O and 29% Ti.", "For comparison, the crystal was relaxed again and calculated wholly in PBEsol, with a U of 3.9 eV on Mn. Its volume there is 0.9% larger. That gives a mean electronic permittivity of 5.94 and a static one of 23.1, with the lowest vibration at 160 cm⁻¹."]}, "run_times": {"this_calculation": ["Our DFT code, r²SCAN finite-difference Γ-point phonons with their ground state (10 atoms, 162 k-points, spin-polarised): 3.0 min on 16 vCPUs (AMD EPYC).", "Our DFT code, r²SCAN single point with Berry-phase polarisation (10 atoms, 6×6×6 k-mesh, spin-polarised): 49 s on 4 vCPUs (Intel Xeon).", "Our DFT code, r²SCAN single point with Berry-phase polarisation, 10 runs (10 atoms, 6×6×6 k-mesh, spin-polarised): 22 to 60 s each on 16 vCPUs, summing to 6.2 min.", "Our DFT code, HSE06 single point (10 atoms, 50 k-points, spin-polarised): 53 s on 16 vCPUs (AMD EPYC).", "Our DFT code, HSE06 DFPT permittivity and Born charges with their ground state (10 atoms, 50 k-points, spin-polarised): 3.5 min on 16 vCPUs (AMD EPYC).", "Our DFT code, PBEsol+U single point, 2 runs (10 atoms, spin-polarised): 6 s (98 k-points) and 23 s (432 k-points) on 4 vCPUs (AMD EPYC).", "Our DFT code, PBEsol+U relaxation (10 atoms, 98 k-points, spin-polarised, 6 steps): 61 s on 4 vCPUs (Intel Xeon).", "Our DFT code, PBEsol+U single point with band energies (10 atoms, 432 k-points, bands at 92 k-points, spin-polarised): 13 s on 16 vCPUs (AMD EPYC).", "Our DFT code, PBEsol+U single point with band energies, 2 runs (10 atoms, 432 k-points, spin-polarised): 26 s (bands at 37 k-points) and 27 s (bands at 52 k-points) on 4 vCPUs (AMD EPYC).", "Our DFT code, PBEsol+U DFPT Γ-point phonons, permittivity and Born charges with their ground state (10 atoms, 162 k-points, spin-polarised): 2.5 min on 16 vCPUs (AMD EPYC).", "Together these used 4.6 vCPU-hours."]}}